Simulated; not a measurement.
{"formula": "BaCo2(PO4)2·H2O", "space_group": "C2", "property": "band gap", "method": {"name": "HSE06, without phonons or spin–orbit coupling", "program": "dft", "known_error": "In our tests on 44 magnetic insulators of 3d metals, HSE06 missed the measured gap, mostly an edge of absorption, by 0.7 eV on average, and was usually too wide."}, "notes": ["Whether the gap is direct is judged in the zone of the magnetic cell, which is twice as large as the crystal's primitive cell and folds its bands.", "Excitations within a partly filled d shell can absorb light far below this gap.", "The remaining notes are on the crystal's structure and ground state.", "r²SCAN+U can choose the wrong magnetic order, or give one to a crystal that really has none."], "structure": {"cell": {"a": 9.245, "b": 4.891, "c": 8.328, "beta": 91.85}, "sites": [["Ba", "2a", 0, 0, 0], ["Co", "4c", 0.1675, 0.4405, 0.6475], ["H", "4c", 0.0592, 0.0552, 0.4339], ["P", "4c", 0.1544, 0.5079, 0.2613], ["O", "2b", 0, 0.1713, 0.5], ["O", "4c", 0.0058, 0.5589, 0.7908], ["O", "4c", 0.1794, 0.1986, 0.2546], ["O", "4c", 0.1829, 0.6327, 0.4319], ["O", "4c", 0.2444, 0.1678, 0.8466]], "relaxed_in": "r²SCAN+U (U = 2.3 eV on Co)", "starting_structure": "a calculated one from the Materials Project"}, "values": {"band_gap_eV": 4.98, "gap_type": "indirect, but nearly direct", "least_direct_gap_eV": 5.0, "sizes_of_the_largest_moments_within_atomic_spheres_μB": {"Co": 2.61}}, "ground_state": {"method": "r²SCAN+U", "program": "dft", "energy_above_hull_meV_per_atom": 6, "band_gap_eV": 3.83, "magnetic_order": "antiferromagnetic"}, "run_times": {"this_property": ["HSE06 single point with band energies (32 atoms, 16 k-points, bands at 6 k-points, spin-polarised): 2.3 min on 16 vCPUs (AMD EPYC)."]}}